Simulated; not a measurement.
{"formula": "Sc6RhZn2", "space_group": "Immm", "property": "Bader charges", "method": {"name": "r²SCAN, with Bader's analysis of the density", "program": "our DFT code", "known_error": "In our tests on over 100 crystals, our DFT code's and VASP's mean charges of an element differed by 0.01 e in the median, and by about 0.3 e at most, in perchlorates, where our DFT code's match a calculation with all the electrons."}, "notes": ["Sites are numbered by element in the order of the structure's list, and are given only where an element's atoms differ by 0.05 e or more.", "A Bader charge is not an oxidation state: in a salt it's usually smaller, and in an alloy it also counts how the atoms share the space.", "Our own script averages the atoms' charges, and gives any maximum of the density on a bond between two like atoms of a non-metal or metalloid to those atoms.", "Electrons between the atoms, as in an electride, count as an atom's unless the density has a maximum there."], "values": {"mean_charges_e": {"Sc": 1.11, "Rh": -3.23, "Zn": -1.72}, "charges_of_unlike_sites_e": {"Sc1": 1.23, "Sc2": 1.22, "Sc3": 0.88, "Rh1": -3.08, "Rh2": -3.38, "Zn1": -1.8, "Zn2": -1.63}, "mean_basin_volumes_Å3": {"Sc": 15.4, "Rh": 38.0, "Zn": 26.2}}, "structure": {"cell": {"a": 8.754, "b": 8.897, "c": 9.39}, "sites": [["Sc", "8l", 0, 0.1761, 0.2548], ["Sc", "8m", 0.3268, 0, 0.2751], ["Sc", "8n", 0.2639, 0.1892, 0], ["Rh", "2a", 0, 0, 0], ["Rh", "2b", 0, 0.5, 0.5], ["Zn", "4f", 0.366, 0.5, 0], ["Zn", "4g", 0, 0.3602, 0]], "relaxed_in": "r²SCAN", "starting_structure": "a calculated one from the Alexandria database"}, "ground_state": {"method": "r²SCAN", "program": "our DFT code", "energy_above_hull_meV_per_atom": 55, "magnetic_order": "none"}, "run_times": {"this_property": ["Our DFT code, r²SCAN single point with Bader charges (18 atoms, 256 k-points): 31 s on 16 vCPUs (Intel Xeon)."]}}